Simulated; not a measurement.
{"formula": "RbSmS2", "space_group": "R-3m", "property": "lattice thermal conductivity", "of": {"temperature_K": 300}, "method": {"name": "the phonons' Boltzmann equation with three-phonon, four-phonon and isotope scattering, and wave-like tunnelling between branches, on forces from r²SCAN+rVV10", "program": "Our DFT code, phono3py 4.13 and FourPhonon 1.3, with our own scripts for the force constants", "known_error": "In our test of r²SCAN near 300 K on 44 crystals that are bonded in three dimensions, it lay typically 13% above single crystals' measured values and 50% above polycrystals', and one in ten was off by a factor of 2."}, "notes": ["The conductivity is a mean over directions, for the perfect lattice as it is at 0 K, whether or not that survives to this temperature.", "The force constants were fitted to the forces in 108 randomly displaced supercells, with Born charges found by perturbation theory in our DFT code with r²SCAN.", "The strongest bonds set the cubic forces' share, which says little of a loosely held atom.", "The carriers' medians are weighted by the heat that each mode carries, and that of the free path needn't be the product of the other two. These medians follow whichever modes still carry the heat, so more scattering can raise them.", "Branches are counted from the lowest at each wavevector.", "The phonons' mesh has 3,969 wavevectors, and a listed mode's share of the heat is that of all its equivalent wavevectors together. The modes nearest Γ also stand for the longer waves that the mesh misses, so their shares, and those of the lowest frequencies, depend on the mesh.", "Tunnelling between branches is in the conductivity, and is left out of the shares of the heat and of the medians.", "The grains' walls are taken to scatter every phonon. The values by axis within one grain include tunnelling.", "The 4f levels of Sm, which scatter phonons and hold heat in a real crystal, are left out.", "Wavevectors q are in the reciprocal axes of the conventional cell.", "Our tests of these vibrations against measurement had no crystal with a partly filled 4f shell in the core.", "The remaining notes are on the crystal's structure and ground state.", "Sm is calculated as trivalent, with its 4f electrons held in the core, so their moment and levels are left out. Its PAW file is pslibrary's, regenerated with an added f projector that was set by agreement with VASP.", "Sm's empty 4f level may really lie below the conduction band, and narrow the gap.", "The gap in r²SCAN+rVV10 is usually too narrow, unless a real 4f level lies inside it."], "values": {"conductivity_W_per_m_K": 4.1, "conductivity_by_axis_W_per_m_K": {"a": 4.7, "b": 4.7, "c": 2.7}, "isotopically_pure_conductivity_W_per_m_K": 4.2, "conductivity_in_100_nm_grains_W_per_m_K": 2.9, "conductivity_by_axis_within_one_100_nm_grain_W_per_m_K": {"a": 3.5, "b": 3.5, "c": 1.8}, "frequency_below_which_heat_is_carried_in_100_nm_grains_cm-1": {"50%": 63, "90%": 120}, "percent_of_heat_by_the_lowest_three_branches_in_100_nm_grains": 69, "lattice_thermal_diffusivity_mm2_per_s": 2.9, "isochoric_heat_capacity_MJ_per_m3_K": 1.39, "heat_carriers": {"median_free_path_nm": 25, "median_speed_km_per_s": 2.1, "median_lifetime_ps": 12, "percent_of_heat_capacity_that_carries_half_the_heat": 3.2}, "frequency_below_which_heat_is_carried_cm-1": {"50%": 54, "90%": 107}, "percent_of_heat_by_frequency_cm-1": {"0 to 20": 8, "20 to 40": 22, "40 to 60": 27, "60 to 80": 19, "80 to 100": 11, "100 to 120": 6, "120 to 140": 2, "140 to 160": 0, "160 to 180": 0, "180 to 200": 1, "over 200": 4}, "percent_of_heat_by_branch": {"1": 29, "2": 23, "3": 23, "4": 4, "5": 12, "6": 3, "7 to 12": 5}, "modes_that_carry_the_most_heat": [{"branch": 3, "at": "q = (1/21, 0, 0)", "equivalent_wavevectors": 6, "frequency_cm-1": 20, "speed_km_per_s": 4.6, "lifetime_ps": 48, "percent_of_heat": 2.5}, {"branch": 1, "at": "q = (0, 1/21, 1/3)", "equivalent_wavevectors": 6, "frequency_cm-1": 17, "speed_km_per_s": 2.6, "lifetime_ps": 130, "percent_of_heat": 2.0}, {"branch": 2, "at": "q = (1/21, 0, 1/3)", "equivalent_wavevectors": 6, "frequency_cm-1": 17, "speed_km_per_s": 2.6, "lifetime_ps": 120, "percent_of_heat": 1.9}, {"branch": 2, "at": "q = (1/21, 0, 0)", "equivalent_wavevectors": 6, "frequency_cm-1": 12, "speed_km_per_s": 2.8, "lifetime_ps": 76, "percent_of_heat": 1.4}, {"branch": 3, "at": "q = (0, 0, 1/3)", "equivalent_wavevectors": 2, "frequency_cm-1": 20, "speed_km_per_s": 4.2, "lifetime_ps": 79, "percent_of_heat": 1.4}, {"branch": 3, "at": "q = (0, 1/21, 1/3)", "equivalent_wavevectors": 6, "frequency_cm-1": 27, "speed_km_per_s": 4.0, "lifetime_ps": 34, "percent_of_heat": 1.3}, {"branch": 3, "at": "q = (1/21, 1/21, 0)", "equivalent_wavevectors": 6, "frequency_cm-1": 35, "speed_km_per_s": 4.3, "lifetime_ps": 35, "percent_of_heat": 1.3}, {"branch": 3, "at": "q = (0, 2/21, 1/3)", "equivalent_wavevectors": 6, "frequency_cm-1": 41, "speed_km_per_s": 3.9, "lifetime_ps": 38, "percent_of_heat": 1.0}], "heat_capacity_weighted_anharmonic_linewidth_percent_of_frequency": 1.7, "cubic_forces_at_classical_thermal_displacements_percent_of_harmonic": 21, "four_phonon_percent_of_heat_carrying_phonons_scattering": 10, "tunnelling_percent_of_conductivity": 2}, "structure": {"cell": {"a": 4.132, "c": 22.868}, "sites": [["Rb", "3a", 0, 0, 0], ["Sm", "3b", 0, 0, 0.5], ["S", "6c", 0, 0, 0.2326]], "relaxed_in": "r²SCAN+rVV10", "starting_structure": "a measured one from the Crystallography Open Database"}, "ground_state": {"method": "r²SCAN+rVV10", "program": "our DFT code", "energy_above_hull_meV_per_atom": 0, "magnetic_order_without_4f_moments": "none"}, "notes_on_the_results": {"notes": ["The conductivity would be 13% higher without four-phonon scattering, and 4% lower in the relaxation-time approximation.", "Our own correction for the longest sound waves, which phono3py's mesh samples poorly, gives 6% of the conductivity.", "By the fitted force constants, the lowest optical mode at Γ is 74 cm⁻¹, moving the atoms mostly perpendicular to c, with 69% of its kinetic energy on Rb and 29% on Sm; and the lowest mode of the waves that double the cell, at q = (0, 0, 3/2), is 42 cm⁻¹, moving the atoms mostly perpendicular to c, with 79% of its kinetic energy on Sm and 21% on S. A mode can be low because its atoms are heavy, so these shares needn't show which atom is held most loosely.", "A separate calculation of its harmonic spectrum, by frozen waves, found no imaginary mode at its own wavevectors."]}, "run_times": {"this_property": ["Drawing of randomly displaced supercells: 1 s on 4 vCPUs (Intel Xeon).", "Our DFT code, r²SCAN+rVV10 single point, 52 runs: from 5 s (32 atoms, 2×2×2 k-mesh) to 24 s (32 atoms, 24 k-points) on 16 vCPUs (AMD EPYC), summing to 9.3 min.", "Our DFT code, r²SCAN+rVV10 single point, 60 runs: from 9 s (16 atoms, 2×2×2 k-mesh) to 23 s (28 atoms, 8 k-points) on 4 vCPUs (AMD EPYC), summing to 16 min.", "Our DFT code, r²SCAN DFPT permittivity and Born charges with their ground state (4 atoms, 100 k-points, 240-point k-mesh for the field's response in a reduced basis, 1,120-point k-mesh for the sum of the electric susceptibility): 2.1 min on 4 vCPUs (Intel Xeon 6975P-C).", "phono3py and FourPhonon, phonon Boltzmann transport with three-phonon scattering and randomly sampled four-phonon processes, after a fit of force constants to given forces (4 atoms, 3,969 three-phonon q-points): 3.1 min on 16 vCPUs (AMD EPYC).", "Together these used 4.5 vCPU-hours."]}}